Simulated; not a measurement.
{"material": "amorphous SiO₂/largely crystalline HfO₂ with an oxide layer of Ac", "family": "dipole layers between amorphous silica and largely crystalline hafnia", "design": {"dopant": "Ac", "codopant": null, "share": 50}, "added_cations_1e14_per_cm2": {"Ac": 7.26}, "method": "Learned potentials made this structure. NEP89 quenched the two films, and PET-MAD relaxed them, and then, with every mass set to 25 u, melted the middle of the stack at 5000 K, held it at 3200 K for 4.5 ps, cooled it to 1400 K in 9 ps and then to 100 K, and relaxed it. r²SCAN at 500 eV (PAW, Γ point, dipole correction) then relaxed it for up to 12 steps, towards 0.12 eV/Å. Atoms tagged 0 stayed where the potentials put them, and those tagged 2 moved as one body. The undoped stacks' and crystalline oxides' values were calculated beforehand in the DFT code, with the same PAW files. A threshold shift is the vacuum step of a blank, which is the same stack with a layer of HfO₂, less this stack's.", "check_against_measurements": "This method missed its check: for six elements, differences between mean shifts were 0.32 V off, where 0.25 was allowed and predicting no change gives 0.44. That supports a large change's direction, and not its size. The other quantities are unchecked. No measured shift was compared for Ac.", "limits": "There is no silicon channel, gate metal or fixed charge, and the layer was put at the interface by hand. The potentials have no explicit long-range electrostatics. PET-MAD's energies favour large dipoles more than r²SCAN's do, so it probably exaggerates differences between layers. The slab's free faces can set its gap. The melt's height is fixed by an assumed volume for each oxide, which the added thickness mostly repeats.", "note": "This is one small glass. Its step scatters from glass to glass by 0.6 to 1.2 V, depending on the layer, so only the mean of many is a prediction. A state's shares are as the DFT code divides it among the atoms, and another division would give other shares.", "zero_of_the_shifts": "The blank only adds HfO₂ to HfO₂, which should shift nothing, yet its vacuum step lies 0.26 ± 0.05 V from that of the stack with no layer, for an unknown cause. So the zero of these shifts is unsure by about that much, and those from the blank were mostly more negative than the measured ones.", "threshold_shift_of_all_cells_V": {"mean": -0.705, "standard_error": 0.076, "cells": 128, "mean_from_the_stack_with_no_layer": -0.44}, "r2SCAN": {"vacuum_step_hafnia_less_silica_eV": -1.236, "slab_gap_eV": 4.023, "highest_filled_state_shares": {"Si": 0.0, "O": 0.93, "Hf": 0.03, "Ac": 0.03}, "lowest_empty_state_shares": {"Si": 0.0, "O": 0.4, "Hf": 0.6, "Ac": 0.0}, "threshold_shift_V": -0.16, "largest_force_left_eV_per_angstrom": 0.112, "dopants": {"Ac": {"effective_coordination_number": 5.48, "oxygen_bond_angstrom": 2.534, "share_of_its_oxygens_on_Si": 0.5, "share_of_its_oxygens_on_Hf": 0.43}}, "Si_O_Si_bridges": 42, "oxygens_on_one_Si": 12, "O_O_bonds": 0}, "structure_from_the_learned_potentials": {"cell_angstrom": [10.5, 10.5, 30.0], "elements": "Si O O Si O O O O O O O O O O Si O O O O Si O Si O Si O O O Si O O Si O Si Si O O O O O Si O O Si Si Si Si Si O O O O O O Si Si O O O Si Si Si Si O O O O O O Si Si O O O O Hf O O Hf Hf O O Hf O O O O O Hf Hf O O Hf Hf O O Hf O O O O O Hf O O O Hf Hf Hf O O Hf O O O Hf O O O O O O O O Hf O Hf Hf Hf Hf O O O O O O O O Hf Hf Hf Hf O O O Ac Ac Ac Ac O O O Ac O O O Ac O O O Ac O O Ac O", "tags": "10011111001101001000000010101101100110010001010000011001001111001111100122122122222111111222112121112121222112121222112211221121211122121222111111111111111111111111", "positions_angstrom": [[5.518, 4.927, 9.92], [6.033, 1.217, 6.398], [3.886, 8.082, 8.714], [3.449, 2.996, 11.331], [6.454, 0.378, 12.336], [9.316, 7.312, 11.874], [10.121, 0.441, 9.887], [6.794, 3.98, 10.293], [4.447, 2.524, 8.124], [1.002, 2.716, 5.361], [4.582, 2.268, 12.255], [9.655, 7.229, 16.475], [8.086, 0.843, 8.084], [1.781, 7.834, 10.028], [3.244, 1.565, 8.654], [6.092, 9.52, 7.93], [2.132, 3.352, 12.185], [9.304, 9.105, 8.133], [6.905, 5.936, 6.126], [1.547, 9.244, 5.965], [5.449, 5.414, 8.377], [9.769, 4.477, 8.594], [0.288, 3.91, 7.493], [2.596, 6.413, 6.088], [5.791, 8.352, 19.107], [10.462, 9.365, 5.686], [1.693, 0.689, 13.696], [6.982, 0.121, 7.1], [5.67, 6.189, 13.542], [4.174, 4.201, 10.504], [2.14, 1.703, 5.976], [8.337, 2.378, 11.832], [5.371, 6.962, 12.163], [4.805, 9.402, 8.901], [7.857, 9.764, 6.032], [9.149, 3.255, 9.441], [3.711, 7.216, 12.03], [8.753, 5.523, 7.903], [1.642, 5.239, 5.49], [5.119, 0.951, 13.084], [5.622, 3.816, 6.225], [9.032, 7.354, 6.069], [8.516, 5.862, 6.339], [9.61, 1.321, 15.179], [4.952, 2.414, 6.574], [2.553, 9.846, 13.554], [9.152, 8.893, 6.497], [4.192, 6.049, 6.068], [2.104, 0.169, 5.424], [2.278, 7.878, 5.383], [9.487, 4.816, 5.478], [2.836, 1.936, 10.189], [1.781, 8.824, 12.506], [5.515, 5.344, 6.741], [2.284, 7.912, 8.465], [5.215, 9.593, 10.424], [2.138, 6.531, 7.643], [2.01, 1.713, 7.612], [8.871, 10.312, 9.151], [2.151, 7.515, 11.585], [10.055, 6.078, 11.235], [8.276, 3.559, 10.772], [3.814, 0.082, 8.492], [1.738, 9.137, 7.568], [10.428, 5.52, 9.729], [8.882, 10.476, 14.643], [5.772, 6.264, 10.775], [7.847, 9.762, 10.348], [6.562, 9.63, 11.308], [0.465, 4.179, 5.903], [3.65, 2.209, 5.626], [6.372, 8.286, 12.237], [7.309, 10.115, 24.573], [2.061, 3.104, 24.59], [7.452, 8.408, 20.473], [2.061, 10.108, 24.578], [4.504, 6.601, 24.639], [1.913, 8.28, 20.543], [5.933, 3.104, 23.098], [9.748, 3.108, 24.636], [7.308, 3.111, 24.566], [0.688, 10.109, 23.106], [9.75, 6.611, 24.63], [6.231, 6.591, 20.984], [8.689, 10.117, 20.804], [8.735, 3.139, 20.413], [3.304, 6.85, 20.347], [5.166, 3.11, 19.062], [7.799, 4.949, 20.392], [2.061, 6.611, 24.588], [4.504, 3.099, 24.634], [0.69, 3.11, 23.115], [2.029, 5.013, 20.46], [8.807, 1.079, 18.691], [10.074, 4.859, 22.821], [4.901, 10.268, 19.282], [2.097, 8.356, 22.626], [0.823, 10.108, 20.981], [6.158, 10.198, 20.928], [6.28, 1.358, 18.809], [7.345, 8.358, 22.621], [9.75, 6.955, 18.365], [10.072, 8.36, 22.815], [6.308, 4.858, 18.981], [2.1, 4.861, 22.633], [8.603, 8.359, 24.203], [3.353, 1.351, 24.211], [7.628, 1.439, 20.472], [4.537, 10.26, 17.31], [7.347, 4.866, 22.617], [2.117, 1.233, 20.495], [4.504, 10.101, 24.637], [8.687, 6.804, 20.384], [9.75, 10.109, 24.629], [8.6, 1.359, 24.2], [7.344, 1.36, 22.615], [1.097, 1.027, 18.799], [3.215, 9.792, 20.188], [10.072, 1.362, 22.816], [4.817, 1.352, 22.815], [4.173, 3.15, 17.245], [10.068, 2.413, 14.013], [4.822, 4.855, 22.824], [3.353, 8.351, 24.212], [6.161, 3.022, 20.917], [4.985, 6.44, 19.351], [8.6, 4.859, 24.203], [9.997, 10.103, 19.279], [5.935, 10.105, 23.104], [1.296, 3.124, 20.791], [8.408, 2.265, 15.897], [0.717, 8.379, 18.913], [2.097, 1.364, 22.627], [4.821, 8.353, 22.821], [2.776, 5.681, 15.429], [7.31, 6.61, 24.582], [0.197, 1.009, 16.303], [0.691, 6.61, 23.112], [5.939, 6.605, 23.109], [3.356, 4.852, 24.217], [2.898, 4.747, 17.201], [1.328, 5.19, 18.528], [3.855, 1.661, 19.678], [2.818, 9.225, 15.016], [8.714, 7.826, 14.362], [4.533, 7.534, 15.419], [7.804, 3.702, 13.935], [10.053, 3.054, 18.051], [9.306, 5.286, 14.401], [6.698, 8.545, 15.453], [1.579, 3.429, 16.336], [6.844, 0.231, 16.363], [8.597, 8.69, 18.653], [5.488, 1.335, 14.601], [9.087, 4.734, 11.662], [1.111, 4.576, 14.165], [4.282, 6.359, 17.476], [4.02, 10.251, 12.954], [0.843, 6.556, 21.008], [2.596, 1.068, 16.376], [3.752, 4.544, 19.492], [1.142, 6.236, 11.96], [0.313, 1.467, 11.792], [8.965, 5.101, 18.589]]}, "structure_after_r2SCAN": {"cell_angstrom": [10.5, 10.5, 30.0], "elements": "Si O O Si O O O O O O O O O O Si O O O O Si O Si O Si O O O Si O O Si O Si Si O O O O O Si O O Si Si Si Si Si O O O O O O Si Si O O O Si Si Si Si O O O O O O Si Si O O O O Hf O O Hf Hf O O Hf O O O O O Hf Hf O O Hf Hf O O Hf O O O O O Hf O O O Hf Hf Hf O O Hf O O O Hf O O O O O O O O Hf O Hf Hf Hf Hf O O O O O O O O Hf Hf Hf Hf O O O Ac Ac Ac Ac O O O Ac O O O Ac O O O Ac O O Ac O", "tags": "10011111001101001000000010101101100110010001010000011001001111001111100122122122222111111222112121112121222112121222112211221121211122121222111111111111111111111111", "positions_angstrom": [[5.497, 4.98, 9.923], [6.033, 1.217, 6.398], [3.886, 8.082, 8.714], [3.412, 3.049, 11.305], [6.41, 0.401, 12.304], [9.286, 7.359, 11.669], [10.132, 0.428, 9.855], [6.789, 4.079, 10.306], [4.447, 2.524, 8.124], [1.002, 2.716, 5.361], [4.545, 2.29, 12.199], [9.901, 7.19, 16.292], [8.086, 0.843, 8.084], [1.765, 7.84, 10.005], [3.244, 1.565, 8.654], [6.092, 9.52, 7.93], [2.101, 3.445, 12.132], [9.304, 9.105, 8.133], [6.905, 5.936, 6.126], [1.547, 9.244, 5.965], [5.449, 5.414, 8.377], [9.769, 4.477, 8.594], [0.288, 3.91, 7.493], [2.596, 6.413, 6.088], [5.813, 8.42, 18.913], [10.462, 9.365, 5.686], [1.689, 0.779, 13.564], [6.982, 0.121, 7.1], [5.68, 6.117, 13.431], [4.16, 4.25, 10.492], [2.14, 1.703, 5.976], [8.24, 2.425, 11.803], [5.35, 6.979, 12.122], [4.805, 9.402, 8.901], [7.857, 9.764, 6.032], [9.121, 3.262, 9.421], [3.682, 7.262, 12.046], [8.753, 5.523, 7.903], [1.642, 5.239, 5.49], [5.048, 0.953, 13.014], [5.622, 3.816, 6.225], [9.032, 7.354, 6.069], [8.516, 5.862, 6.339], [9.558, 1.397, 15.024], [4.952, 2.414, 6.574], [2.485, 9.899, 13.447], [9.152, 8.893, 6.497], [4.192, 6.049, 6.068], [2.104, 0.169, 5.424], [2.278, 7.878, 5.383], [9.487, 4.816, 5.478], [2.826, 1.968, 10.168], [1.708, 8.864, 12.428], [5.515, 5.344, 6.741], [2.284, 7.912, 8.465], [5.205, 9.588, 10.418], [2.138, 6.531, 7.643], [2.01, 1.713, 7.612], [8.868, 10.31, 9.154], [2.124, 7.54, 11.566], [10.056, 6.102, 11.141], [8.259, 3.604, 10.757], [3.814, 0.082, 8.492], [1.738, 9.137, 7.568], [10.491, 5.51, 9.668], [8.867, 10.539, 14.476], [5.714, 6.372, 10.686], [7.828, 9.772, 10.337], [6.549, 9.641, 11.302], [0.465, 4.179, 5.903], [3.65, 2.209, 5.626], [6.356, 8.301, 12.239], [7.314, 10.192, 24.336], [2.066, 3.181, 24.354], [7.495, 8.444, 20.223], [2.066, 10.186, 24.342], [4.509, 6.678, 24.403], [1.942, 8.369, 20.312], [5.938, 3.182, 22.862], [9.753, 3.185, 24.4], [7.313, 3.189, 24.33], [0.693, 10.187, 22.87], [9.755, 6.688, 24.394], [6.24, 6.642, 20.769], [8.691, 10.158, 20.58], [8.697, 3.186, 20.176], [3.313, 6.916, 20.17], [5.135, 3.19, 18.808], [7.783, 5.016, 20.134], [2.065, 6.688, 24.352], [4.509, 3.176, 24.398], [0.695, 3.188, 22.879], [2.01, 5.111, 20.232], [8.755, 1.086, 18.471], [10.078, 4.936, 22.584], [4.877, 10.34, 19.074], [2.102, 8.434, 22.39], [0.807, 10.175, 20.762], [6.16, 10.278, 20.713], [6.237, 1.424, 18.584], [7.35, 8.436, 22.385], [9.899, 6.933, 18.152], [10.076, 8.438, 22.578], [6.268, 4.943, 18.734], [2.105, 4.939, 22.397], [8.608, 8.437, 23.967], [3.358, 1.429, 23.975], [7.599, 1.48, 20.225], [4.496, 10.232, 17.14], [7.352, 4.944, 22.381], [2.095, 1.308, 20.256], [4.508, 10.179, 24.4], [8.704, 6.838, 20.232], [9.755, 10.187, 24.393], [8.605, 1.436, 23.964], [7.348, 1.437, 22.378], [1.056, 1.086, 18.6], [3.229, 9.901, 20.067], [10.077, 1.44, 22.58], [4.822, 1.43, 22.579], [4.237, 3.332, 16.984], [10.013, 2.523, 13.91], [4.827, 4.933, 22.587], [3.357, 8.428, 23.976], [6.129, 3.094, 20.686], [4.978, 6.527, 19.142], [8.605, 4.936, 23.967], [9.994, 10.136, 19.039], [5.939, 10.182, 22.868], [1.29, 3.209, 20.567], [8.337, 2.303, 15.774], [0.794, 8.476, 18.684], [2.102, 1.441, 22.39], [4.825, 8.43, 22.585], [2.758, 5.722, 15.252], [7.315, 6.688, 24.346], [0.158, 1.085, 16.145], [0.696, 6.687, 22.875], [5.944, 6.683, 22.873], [3.36, 4.93, 23.98], [2.873, 4.851, 17.008], [1.262, 5.416, 18.348], [3.791, 1.743, 19.36], [2.707, 9.306, 14.921], [8.694, 7.843, 14.209], [4.472, 7.636, 15.266], [7.568, 3.766, 13.875], [10.018, 3.082, 17.84], [9.074, 5.365, 14.31], [6.711, 8.521, 15.363], [1.526, 3.514, 16.275], [6.866, 0.215, 16.222], [8.663, 8.676, 18.434], [5.343, 1.34, 14.542], [9.149, 4.743, 11.604], [0.925, 4.674, 14.103], [4.188, 6.493, 17.33], [3.974, 10.234, 12.843], [0.841, 6.664, 20.792], [2.603, 1.144, 16.174], [3.704, 4.6, 19.277], [1.106, 6.267, 11.923], [0.276, 1.595, 11.718], [8.912, 5.17, 18.367]]}, "run_times": ["melt and quench of 2 cells with the learned potential PET-MAD, 64 runs (164 atoms): 2,915 to 5,634 s each on 4 vCPUs (AMD EPYC, Intel Xeon).", "r²SCAN relaxation, 128 runs (164 atoms): 361 to 2,056 s each on 16 vCPUs (AMD EPYC, Intel Xeon).", "HSE06 single point, 4 runs (164 atoms): 862 to 1,192 s each on 16 vCPUs (AMD EPYC)."]}